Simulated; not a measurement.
{"series": "A free film of tetragonal (P4₂/nmc) Hf0.5Zr0.5O2 with (101) faces, 6 layers of cations thick, at its crystal's own lattice, bare, doped with 1 × (2 Y for Hf and 1 O vacancy) in the cell", "what_changes": "the cell, in which a larger one dilutes the dopants", "about": "These values are gathered from the members' own records, and the series may have further members that aren't given here. A pair of members is compared in the methods that have both. The methods disagree on it if two put it in opposite orders, each by more than any stated margin, and it's otherwise too close to tell if one is within that margin. Signs are counted likewise. A percentage is null where the mean size is within the margin. Agreement between methods doesn't show that they're right.", "quantities": [{"quantity": "the segregation energy from the middle to the top layer, in eV for each atom of the first-named dopant", "methods_and_checks": ["Single points, in VASP unless another code is named, on r²SCAN+rVV10 structures that the learned potential PET-MAD searched, at 0 K with static nuclei. One-shot HSE06 is HSE06's energy and levels on r²SCAN+rVV10's orbitals, without self-consistency. Each member is in the lowest form that was found to keep its phase and its dopants' depth, and their sites in those needn't be alike. r²SCAN+rVV10's segregation energies, against 4 estimated from annealed surfaces (Y in ZrO2 and Al2O3, Ca in MgO and Mg in Al2O3): 143% off on average (our mark is 50%), and 3 are too large in size; 4 of 4 have the right sign. This missed our marks. Their trends across dopants, and the solution energies, are unchecked. A search with twice the effort, from another seed, found a lower form, by over 0.05 eV a cell, in 3 of 35 of the dopants' depths that keep their phase. The largest gain was 1.05 eV a cell, or 70% of their mean solution energy."], "members": [{"member": "1×1", "note": "Its record lists doubts. With the dopants in the middle, the bonds of a face's layer change by 0.37 Å, though the film passes our mark, so the values that count from it include that rearrangement.", "r²SCAN+rVV10": -0.675, "r²SCAN": -0.642, "PBEsol": -0.563, "LDA": -0.588, "one-shot HSE06": -0.64}, {"member": "1×2", "note": "Its record lists doubts.", "r²SCAN+rVV10": -0.863, "r²SCAN": -0.806, "PBEsol": -0.738, "LDA": -0.783, "one-shot HSE06": -0.77}], "agreement": {"margin": 0.03, "all methods": {"on_each_member's_sign": {"agree": 2, "disagree": 0}, "on_each_pair's_order": {"agree": 1, "disagree": 0}}, "r²SCAN against r²SCAN+rVV10": {"on_each_member's_sign": {"agree": 2, "disagree": 0}, "on_each_pair's_order": {"agree": 1, "disagree": 0}, "mean_difference": 0.045, "mean_absolute_difference_as_percent_of_the_mean_size": 5.9, "mean_absolute_difference_in_changes_between_members_as_percent_of_their_mean_size": 12.8}, "PBEsol against r²SCAN+rVV10": {"on_each_member's_sign": {"agree": 2, "disagree": 0}, "on_each_pair's_order": {"agree": 1, "disagree": 0}, "mean_difference": 0.119, "mean_absolute_difference_as_percent_of_the_mean_size": 15.4, "mean_absolute_difference_in_changes_between_members_as_percent_of_their_mean_size": 6.9}, "LDA against r²SCAN+rVV10": {"on_each_member's_sign": {"agree": 2, "disagree": 0}, "on_each_pair's_order": {"agree": 1, "disagree": 0}, "mean_difference": 0.0835, "mean_absolute_difference_as_percent_of_the_mean_size": 10.9, "mean_absolute_difference_in_changes_between_members_as_percent_of_their_mean_size": 3.7}, "one-shot HSE06 against r²SCAN+rVV10": {"on_each_member's_sign": {"agree": 2, "disagree": 0}, "on_each_pair's_order": {"agree": 1, "disagree": 0}, "mean_difference": 0.064, "mean_absolute_difference_as_percent_of_the_mean_size": 8.3, "mean_absolute_difference_in_changes_between_members_as_percent_of_their_mean_size": 30.9}}}, {"quantity": "the segregation energy from the middle to the second layer, in eV for each atom of the first-named dopant", "methods_and_checks": ["Single points, in VASP unless another code is named, on r²SCAN+rVV10 structures that the learned potential PET-MAD searched, at 0 K with static nuclei. One-shot HSE06 is HSE06's energy and levels on r²SCAN+rVV10's orbitals, without self-consistency. Each member is in the lowest form that was found to keep its phase and its dopants' depth, and their sites in those needn't be alike. r²SCAN+rVV10's segregation energies, against 4 estimated from annealed surfaces (Y in ZrO2 and Al2O3, Ca in MgO and Mg in Al2O3): 143% off on average (our mark is 50%), and 3 are too large in size; 4 of 4 have the right sign. This missed our marks. Their trends across dopants, and the solution energies, are unchecked. A search with twice the effort, from another seed, found a lower form, by over 0.05 eV a cell, in 3 of 35 of the dopants' depths that keep their phase. The largest gain was 1.05 eV a cell, or 70% of their mean solution energy."], "members": [{"member": "1×1", "note": "Its record lists doubts. With the dopants in the middle, the bonds of a face's layer change by 0.37 Å, though the film passes our mark, so the values that count from it include that rearrangement.", "r²SCAN+rVV10": -0.509, "r²SCAN": -0.508, "PBEsol": -0.478, "LDA": -0.489, "one-shot HSE06": -0.515}, {"member": "1×2", "note": "Its record lists doubts.", "r²SCAN+rVV10": -0.519, "r²SCAN": -0.514, "PBEsol": -0.479, "LDA": -0.463, "one-shot HSE06": -0.498}], "agreement": {"margin": 0.03, "all methods": {"on_each_member's_sign": {"agree": 2, "disagree": 0}, "on_each_pair's_order": {"agree": 0, "disagree": 0, "too_close_to_tell": 1}}, "r²SCAN against r²SCAN+rVV10": {"on_each_member's_sign": {"agree": 2, "disagree": 0}, "on_each_pair's_order": {"agree": 0, "disagree": 0, "too_close_to_tell": 1}, "mean_difference": 0.003, "mean_absolute_difference_as_percent_of_the_mean_size": 0.6, "mean_absolute_difference_in_changes_between_members_as_percent_of_their_mean_size": null}, "PBEsol against r²SCAN+rVV10": {"on_each_member's_sign": {"agree": 2, "disagree": 0}, "on_each_pair's_order": {"agree": 0, "disagree": 0, "too_close_to_tell": 1}, "mean_difference": 0.0355, "mean_absolute_difference_as_percent_of_the_mean_size": 6.9, "mean_absolute_difference_in_changes_between_members_as_percent_of_their_mean_size": null}, "LDA against r²SCAN+rVV10": {"on_each_member's_sign": {"agree": 2, "disagree": 0}, "on_each_pair's_order": {"agree": 0, "disagree": 0, "too_close_to_tell": 1}, "mean_difference": 0.038, "mean_absolute_difference_as_percent_of_the_mean_size": 7.4, "mean_absolute_difference_in_changes_between_members_as_percent_of_their_mean_size": null}, "one-shot HSE06 against r²SCAN+rVV10": {"on_each_member's_sign": {"agree": 2, "disagree": 0}, "on_each_pair's_order": {"agree": 0, "disagree": 0, "too_close_to_tell": 1}, "mean_difference": 0.0075, "mean_absolute_difference_as_percent_of_the_mean_size": 2.6, "mean_absolute_difference_in_changes_between_members_as_percent_of_their_mean_size": null}}}, {"quantity": "the segregation energy from the second to the top layer, in eV for each atom of the first-named dopant", "methods_and_checks": ["Single points, in VASP unless another code is named, on r²SCAN+rVV10 structures that the learned potential PET-MAD searched, at 0 K with static nuclei. One-shot HSE06 is HSE06's energy and levels on r²SCAN+rVV10's orbitals, without self-consistency. Each member is in the lowest form that was found to keep its phase and its dopants' depth, and their sites in those needn't be alike. r²SCAN+rVV10's segregation energies, against 4 estimated from annealed surfaces (Y in ZrO2 and Al2O3, Ca in MgO and Mg in Al2O3): 143% off on average (our mark is 50%), and 3 are too large in size; 4 of 4 have the right sign. This missed our marks. Their trends across dopants, and the solution energies, are unchecked. A search with twice the effort, from another seed, found a lower form, by over 0.05 eV a cell, in 3 of 35 of the dopants' depths that keep their phase. The largest gain was 1.05 eV a cell, or 70% of their mean solution energy."], "members": [{"member": "1×1", "note": "Its record lists doubts. With the dopants in the middle, the bonds of a face's layer change by 0.37 Å, though the film passes our mark, so the values that count from it include that rearrangement.", "r²SCAN+rVV10": -0.166, "r²SCAN": -0.135, "PBEsol": -0.085, "LDA": -0.099, "one-shot HSE06": -0.125}, {"member": "1×2", "note": "Its record lists doubts.", "r²SCAN+rVV10": -0.344, "r²SCAN": -0.293, "PBEsol": -0.259, "LDA": -0.32, "one-shot HSE06": -0.272}], "agreement": {"margin": 0.03, "all methods": {"on_each_member's_sign": {"agree": 2, "disagree": 0}, "on_each_pair's_order": {"agree": 1, "disagree": 0}}, "r²SCAN against r²SCAN+rVV10": {"on_each_member's_sign": {"agree": 2, "disagree": 0}, "on_each_pair's_order": {"agree": 1, "disagree": 0}, "mean_difference": 0.041, "mean_absolute_difference_as_percent_of_the_mean_size": 16.1, "mean_absolute_difference_in_changes_between_members_as_percent_of_their_mean_size": 11.2}, "PBEsol against r²SCAN+rVV10": {"on_each_member's_sign": {"agree": 2, "disagree": 0}, "on_each_pair's_order": {"agree": 1, "disagree": 0}, "mean_difference": 0.083, "mean_absolute_difference_as_percent_of_the_mean_size": 32.5, "mean_absolute_difference_in_changes_between_members_as_percent_of_their_mean_size": 2.2}, "LDA against r²SCAN+rVV10": {"on_each_member's_sign": {"agree": 2, "disagree": 0}, "on_each_pair's_order": {"agree": 1, "disagree": 0}, "mean_difference": 0.0455, "mean_absolute_difference_as_percent_of_the_mean_size": 17.8, "mean_absolute_difference_in_changes_between_members_as_percent_of_their_mean_size": 24.2}, "one-shot HSE06 against r²SCAN+rVV10": {"on_each_member's_sign": {"agree": 2, "disagree": 0}, "on_each_pair's_order": {"agree": 1, "disagree": 0}, "mean_difference": 0.0565, "mean_absolute_difference_as_percent_of_the_mean_size": 22.2, "mean_absolute_difference_in_changes_between_members_as_percent_of_their_mean_size": 17.4}}}, {"quantity": "the solution energy in the middle, against the dopants' and the host's own compounds, in eV for each atom of the first-named dopant", "methods_and_checks": ["Single points, in VASP unless another code is named, on r²SCAN+rVV10 structures that the learned potential PET-MAD searched, at 0 K with static nuclei. One-shot HSE06 is HSE06's energy and levels on r²SCAN+rVV10's orbitals, without self-consistency. Each member is in the lowest form that was found to keep its phase and its dopants' depth, and their sites in those needn't be alike. r²SCAN+rVV10's segregation energies, against 4 estimated from annealed surfaces (Y in ZrO2 and Al2O3, Ca in MgO and Mg in Al2O3): 143% off on average (our mark is 50%), and 3 are too large in size; 4 of 4 have the right sign. This missed our marks. Their trends across dopants, and the solution energies, are unchecked. A search with twice the effort, from another seed, found a lower form, by over 0.05 eV a cell, in 3 of 35 of the dopants' depths that keep their phase. The largest gain was 1.05 eV a cell, or 70% of their mean solution energy."], "members": [{"member": "1×1", "note": "Its record lists doubts. With the dopants in the middle, the bonds of a face's layer change by 0.37 Å, though the film passes our mark, so the values that count from it include that rearrangement.", "r²SCAN+rVV10": -0.191, "r²SCAN": -0.21, "PBEsol": -0.216, "LDA": -0.233, "one-shot HSE06": -0.228}, {"member": "1×2", "note": "Its record lists doubts.", "r²SCAN+rVV10": -0.166, "r²SCAN": -0.215, "PBEsol": -0.195, "LDA": -0.128, "one-shot HSE06": -0.231}], "agreement": {"margin": 0.03, "all methods": {"on_each_member's_sign": {"agree": 2, "disagree": 0}, "on_each_pair's_order": {"agree": 0, "disagree": 0, "too_close_to_tell": 1}}, "r²SCAN against r²SCAN+rVV10": {"on_each_member's_sign": {"agree": 2, "disagree": 0}, "on_each_pair's_order": {"agree": 0, "disagree": 0, "too_close_to_tell": 1}, "mean_difference": -0.034, "mean_absolute_difference_as_percent_of_the_mean_size": 19.0, "mean_absolute_difference_in_changes_between_members_as_percent_of_their_mean_size": null}, "PBEsol against r²SCAN+rVV10": {"on_each_member's_sign": {"agree": 2, "disagree": 0}, "on_each_pair's_order": {"agree": 0, "disagree": 0, "too_close_to_tell": 1}, "mean_difference": -0.027, "mean_absolute_difference_as_percent_of_the_mean_size": 15.1, "mean_absolute_difference_in_changes_between_members_as_percent_of_their_mean_size": null}, "LDA against r²SCAN+rVV10": {"on_each_member's_sign": {"agree": 2, "disagree": 0}, "on_each_pair's_order": {"agree": 0, "disagree": 0, "too_close_to_tell": 1}, "mean_difference": -0.002, "mean_absolute_difference_as_percent_of_the_mean_size": 22.4, "mean_absolute_difference_in_changes_between_members_as_percent_of_their_mean_size": null}, "one-shot HSE06 against r²SCAN+rVV10": {"on_each_member's_sign": {"agree": 2, "disagree": 0}, "on_each_pair's_order": {"agree": 0, "disagree": 0, "too_close_to_tell": 1}, "mean_difference": -0.051, "mean_absolute_difference_as_percent_of_the_mean_size": 28.6, "mean_absolute_difference_in_changes_between_members_as_percent_of_their_mean_size": null}}}, {"quantity": "the solution energy in the top layer, against the dopants' and the host's own compounds, in eV for each atom of the first-named dopant", "methods_and_checks": ["Single points, in VASP unless another code is named, on r²SCAN+rVV10 structures that the learned potential PET-MAD searched, at 0 K with static nuclei. One-shot HSE06 is HSE06's energy and levels on r²SCAN+rVV10's orbitals, without self-consistency. Each member is in the lowest form that was found to keep its phase and its dopants' depth, and their sites in those needn't be alike. r²SCAN+rVV10's segregation energies, against 4 estimated from annealed surfaces (Y in ZrO2 and Al2O3, Ca in MgO and Mg in Al2O3): 143% off on average (our mark is 50%), and 3 are too large in size; 4 of 4 have the right sign. This missed our marks. Their trends across dopants, and the solution energies, are unchecked. A search with twice the effort, from another seed, found a lower form, by over 0.05 eV a cell, in 3 of 35 of the dopants' depths that keep their phase. The largest gain was 1.05 eV a cell, or 70% of their mean solution energy."], "members": [{"member": "1×1", "note": "Its record lists doubts. With the dopants in the middle, the bonds of a face's layer change by 0.37 Å, though the film passes our mark, so the values that count from it include that rearrangement.", "r²SCAN+rVV10": -0.866, "r²SCAN": -0.852, "PBEsol": -0.78, "LDA": -0.821, "one-shot HSE06": -0.869}, {"member": "1×2", "note": "Its record lists doubts.", "r²SCAN+rVV10": -1.029, "r²SCAN": -1.021, "PBEsol": -0.933, "LDA": -0.911, "one-shot HSE06": -1.001}], "agreement": {"margin": 0.03, "all methods": {"on_each_member's_sign": {"agree": 2, "disagree": 0}, "on_each_pair's_order": {"agree": 1, "disagree": 0}}, "r²SCAN against r²SCAN+rVV10": {"on_each_member's_sign": {"agree": 2, "disagree": 0}, "on_each_pair's_order": {"agree": 1, "disagree": 0}, "mean_difference": 0.011, "mean_absolute_difference_as_percent_of_the_mean_size": 1.2, "mean_absolute_difference_in_changes_between_members_as_percent_of_their_mean_size": 3.7}, "PBEsol against r²SCAN+rVV10": {"on_each_member's_sign": {"agree": 2, "disagree": 0}, "on_each_pair's_order": {"agree": 1, "disagree": 0}, "mean_difference": 0.091, "mean_absolute_difference_as_percent_of_the_mean_size": 9.6, "mean_absolute_difference_in_changes_between_members_as_percent_of_their_mean_size": 6.1}, "LDA against r²SCAN+rVV10": {"on_each_member's_sign": {"agree": 2, "disagree": 0}, "on_each_pair's_order": {"agree": 1, "disagree": 0}, "mean_difference": 0.0815, "mean_absolute_difference_as_percent_of_the_mean_size": 8.6, "mean_absolute_difference_in_changes_between_members_as_percent_of_their_mean_size": 44.8}, "one-shot HSE06 against r²SCAN+rVV10": {"on_each_member's_sign": {"agree": 2, "disagree": 0}, "on_each_pair's_order": {"agree": 1, "disagree": 0}, "mean_difference": 0.0125, "mean_absolute_difference_as_percent_of_the_mean_size": 1.6, "mean_absolute_difference_in_changes_between_members_as_percent_of_their_mean_size": 19.0}}}, {"quantity": "the change in the top's vacuum level over the bottom's, with the dopants in the top layer, in eV", "methods_and_checks": ["Single points, in VASP unless another code is named, on r²SCAN+rVV10 structures that the learned potential PET-MAD searched, at 0 K with static nuclei. One-shot HSE06 is HSE06's energy and levels on r²SCAN+rVV10's orbitals, without self-consistency. Each member is in the lowest form that was found to keep its phase and its dopants' depth, and their sites in those needn't be alike. It hasn't been checked against measurements. A search with twice the effort, from another seed, found a lower form, by over 0.05 eV a cell, in 3 of 35 of the dopants' depths that keep their phase. The largest gain was 1.05 eV a cell, or 70% of their mean solution energy. A doped film often has several nearly tied forms, and which is lowest can change the vacuum's step by 1 eV, or as much as its whole size."], "members": [{"member": "1×1", "note": "Its record lists doubts. With the dopants in the middle, the bonds of a face's layer change by 0.37 Å, though the film passes our mark, so the values that count from it include that rearrangement.", "r²SCAN+rVV10": -0.12, "r²SCAN": -0.12, "PBEsol": -0.15, "LDA": -0.16}, {"member": "1×2", "note": "Its record lists doubts.", "r²SCAN+rVV10": -0.38, "r²SCAN": -0.38, "PBEsol": -0.36, "LDA": -0.37}], "agreement": {"margin": 0.05, "all methods": {"on_each_member's_sign": {"agree": 2, "disagree": 0}, "on_each_pair's_order": {"agree": 1, "disagree": 0}}, "r²SCAN against r²SCAN+rVV10": {"on_each_member's_sign": {"agree": 2, "disagree": 0}, "on_each_pair's_order": {"agree": 1, "disagree": 0}, "mean_difference": 0.0, "mean_absolute_difference_as_percent_of_the_mean_size": 0.0, "mean_absolute_difference_in_changes_between_members_as_percent_of_their_mean_size": 0.0}, "PBEsol against r²SCAN+rVV10": {"on_each_member's_sign": {"agree": 2, "disagree": 0}, "on_each_pair's_order": {"agree": 1, "disagree": 0}, "mean_difference": -0.005, "mean_absolute_difference_as_percent_of_the_mean_size": 10.0, "mean_absolute_difference_in_changes_between_members_as_percent_of_their_mean_size": 19.2}, "LDA against r²SCAN+rVV10": {"on_each_member's_sign": {"agree": 2, "disagree": 0}, "on_each_pair's_order": {"agree": 1, "disagree": 0}, "mean_difference": -0.015, "mean_absolute_difference_as_percent_of_the_mean_size": 10.0, "mean_absolute_difference_in_changes_between_members_as_percent_of_their_mean_size": 19.2}}}]}